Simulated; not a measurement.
{"formula": "Co2MoSi", "space_group": "P4/mmm", "property": "magnetic ground state among collinear orders", "method": {"name": "r²SCAN", "program": "dft", "known_error": "On metals of V to Ni other than oxides and halides in our tests, it told rightly whether a magnet has a net moment or is an antiferromagnet in 82 of 96, made strong magnets' net moments 14% too large on average, and gave moments to 13 of 22 that have no magnetic order. Its competing phases and elements may have used any of our builds. Put on one zero, their energies agreed within 0.13 meV per atom in nine of ten, but about one magnetic run in fifty ended in another state."}, "notes": ["The moments are spins alone, and a site's is that within a sphere whose radius is about 0.4 of its atom's shortest bond.", "The polarisation is averaged over about 0.1 eV.", "Moments that are too large can reverse the polarisation's sign, as they do in iron.", "r²SCAN puts the magnetic metals Cr, Fe and Co too low in energy beside many of their compounds, so one that has been made can seem unstable, most of all where that element is among its competing phases.", "In our tests r²SCAN made most magnetic metals' net moments too large, a few by over half. A weak moment can be several times too large, and even a large one may not be real."], "caution": "Some of these results are doubtful; see the notes after them.", "structure": {"cell": {"a": 2.675, "c": 6.435}, "sites": [["Co", "2g", 0, 0, 0.2906], ["Mo", "1c", 0.5, 0.5, 0], ["Si", "1d", 0.5, 0.5, 0.5]], "relaxed_in": "r²SCAN", "starting_structure": "a calculated one from the Alexandria database"}, "values": {"magnetic_order": "ferromagnetic", "kind_of_order_is_decided_in_this_method": false, "net_moment_μB_per_formula_unit": 1.14, "magnetisation_T": 0.29, "site_moments_μB": {"Co": 0.64, "Mo": 0.07, "Si": -0.03}, "spin_polarisation_at_fermi_level_percent": 43, "list_of_orders": [{"order": "parallel spins", "energy_meV_per_magnetic_atom": 0}, {"order": "spins opposed in half of the Co–Co pairs at 2.67 Å, none at 2.69 Å and all at 3.75 Å", "energy_meV_per_magnetic_atom": 3.1}, {"order": "spins opposed in none of the Co–Co pairs at 2.67 Å, all at 2.69 Å and none at 3.75 Å", "energy_meV_per_magnetic_atom": 7.7}, {"order": "spins opposed in half of the Co–Co pairs at 2.67 Å, none at 2.69 Å and none at 3.75 Å", "energy_meV_per_magnetic_atom": 13.5}, {"order": "spins opposed in all of the Co–Co pairs at 2.67 Å, none at 2.69 Å and none at 3.75 Å (0.4 μB on Co)", "energy_meV_per_magnetic_atom": 48}]}, "ground_state": {"method": "r²SCAN", "program": "dft", "energy_above_hull_meV_per_atom": 108}, "notes_on_the_results": {"notes": ["By their coarse meshes of k-points, the list's energies can be several meV off.", "The magnetic order is undecided, since the lowest states are too close to rank with confidence. One of them has opposed spins and no net moment, and the values are for another.", "This is the lowest state found from 14 collinear starts. The list's distances and energies, per Co, are from rougher runs with fewer k-points, on the structure relaxed from parallel spins. With the two compared states relaxed and with the full k-points, the best other state lies 2.4 meV per Co higher. The list leaves out further states, from +14.3 up."]}}